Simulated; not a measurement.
{"formula": "HfNi2B2", "space_group": "I4/mmm", "property": "Bader charges", "method": {"name": "r²SCAN, with Bader's analysis of the density", "program": "our DFT code", "known_error": "In our tests on over 100 crystals, our DFT code's and VASP's mean charges of an element differed by 0.01 e in the median, and by about 0.3 e at most, in perchlorates, where our DFT code's match a calculation with all the electrons."}, "notes": ["A Bader charge is not an oxidation state: in a salt it's usually smaller, and in an alloy it also counts how the atoms share the space.", "Our own script averages the atoms' charges, and gives any maximum of the density on a bond between two like atoms of a non-metal or metalloid to those atoms.", "Electrons between the atoms, as in an electride, count as an atom's unless the density has a maximum there.", "The values leave out spin–orbit coupling."], "structure": {"cell": {"a": 3.406, "c": 8.703}, "sites": [["Hf", "2a", 0, 0, 0], ["Ni", "4d", 0, 0.5, 0.25], ["B", "4e", 0, 0, 0.3986]], "relaxed_in": "r²SCAN", "starting_structure": "a calculated one from the Alexandria database"}, "values": {"mean_charges_e": {"Hf": 1.88, "Ni": -0.22, "B": -0.72}, "mean_basin_volumes_Å3": {"Hf": 11.4, "Ni": 10.5, "B": 9.0}}, "ground_state": {"method": "r²SCAN", "program": "our DFT code", "energy_above_hull_meV_per_atom": 32, "magnetic_order": "none"}, "run_times": {"this_property": ["Our DFT code, r²SCAN single point with Bader charges (5 atoms, 1,600 k-points): 11 s on 4 vCPUs (AMD EPYC)."]}}